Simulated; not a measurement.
{"formula": "TiS2", "space_group": "R-3m", "property": "electronic permittivity and Born charges", "method": {"name": "HSE06 perturbation theory, with the ions held, on the structure from r²SCAN+rVV10", "program": "dft", "known_error": "In our tests of HSE06 on 19 crystals without moments, the electronic permittivity was typically 2% from the measured one, and at worst 35% too low."}, "notes": ["The indices and the reflectance, at normal incidence, hold well below the gap and above the vibrations, and the polarisability is by Clausius and Mossotti's relation. A single permittivity is a mean over directions, and the single index and the reflectance follow from the mean electronic permittivity. The principal indices are listed lowest first, and the birefringence is their spread.", "Tensors have x along a and y in the plane of a and b, and a Born tensor is that of the atom at its site's listed position, with a row for each direction of the field.", "The structure's stability wasn't tested in HSE06.", "The remaining notes are on the crystal's structure and ground state.", "A crystal with this formula and space group has been made, but this one began from another, predicted structure, and needn't have the same arrangement of atoms."], "caution": "Some of these results are doubtful; see the notes after them.", "structure": {"cell": {"a": 3.411, "c": 17.816}, "sites": [["Ti", "3a", 0, 0, 0], ["S", "6c", 0, 0, 0.2544]], "relaxed_in": "r²SCAN+rVV10", "starting_structure": "a calculated one from the Open Quantum Materials Database"}, "values": {"electronic_permittivity": 11.2, "refractive_index": 3.35, "principal_refractive_indices": [2.256, 3.777, 3.777], "birefringence": 1.52, "reflectance_below_the_gap": 0.292, "electronic_polarisability_Å3_per_formula_unit": 11.0, "electronic_permittivity_tensor": [[14.3, 0, 0], [0, 14.3, 0], [0, 0, 5.09]], "born_charges_e": [{"site": "Ti", "mean": 5.6, "tensor": [[7.61, 0, 0], [0, 7.61, 0], [0, 0, 1.58]]}, {"site": "S", "mean": -2.8, "tensor": [[-3.81, 0, 0], [0, -3.81, 0], [0, 0, -0.79]]}]}, "measured": ["Measured on TiS2 (P-3m1): electronic permittivity 13.7 (in the basal plane, infrared reflectivity).", "Measured on TiS2 (P-3m1): refractive index 3.79 (at 589 nm, only one index listed).", "Measured on TiS2 (P-3m1): refractive index 3.7."], "ground_state": {"method": "r²SCAN+rVV10", "program": "dft", "energy_above_hull_meV_per_atom": 10, "magnetic_order": "none"}, "notes_on_the_results": {"notes": ["Where the gap without exact exchange is narrow or closed, as it is here, HSE06's electronic permittivity can be far off.", "The remaining notes are on the crystal's structure and ground state.", "The crystal lies 10 meV per atom above another structure of this formula, one from the Materials Project in space group P-3m1.", "In r²SCAN+rVV10, a gap as narrow as this crystal's is often half the real one, or less."]}, "run_times": {"this_property": ["HSE06 single point (3 atoms, 196 k-points): 4 s on 16 vCPUs (AMD EPYC).", "HSE06 DFPT permittivity and Born charges with their ground state (3 atoms, 196 k-points, 1,728-point k-mesh for the field's response in a reduced basis, 3,840-point k-mesh for the sum of the electric susceptibility, 4×4×4 k-mesh for the exact exchange in that response): 3.1 min on 32 vCPUs (AMD EPYC).", "Together these used 1.7 vCPU-hours."]}}